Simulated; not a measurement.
{"formula": "Na2UO2(BO3)", "space_group": "Cmcm", "property": "magnetic ground state among collinear orders", "method": {"name": "r²SCAN+U (U = 1 eV on uranium)", "program": "dft", "known_error": "On oxides and halides of Ce and uranium we have tested it on only two measured magnets, which are too few to give its error."}, "notes": ["The moments are spins alone, and a site's is that within a sphere whose radius is about 0.4 of its atom's shortest bond.", "A label such as O3 counts that element's sites, in the structure's order.", "The values with spin–orbit coupling rest on a further run, with no atom moved and the spins started along c. All the others leave it out.", "The moments on uranium are the spins alone, without the orbital moment, which opposes the spin and is usually as large or larger. The real moments on uranium, and their order, may be quite different, or they may vanish.", "In our tests on UO₂, CeO₂ and CeF₃, the gap in r²SCAN+U was about 1 to 3 eV too narrow (against the measured gaps in Chen and Kaltsoyannis, J. Phys. Chem. C 126, 11426, 2022; Lukens et al., Chemical Science, 2023; and Itoh et al., Journal of Luminescence, 2009).", "With spin–orbit coupling a gap in r²SCAN+U is usually too narrow, so it needn't be nearer the real one than the gap without."], "caution": "Some of these results are doubtful; see the notes after them.", "structure": {"cell": {"a": 9.941, "b": 6.626, "c": 6.972}, "sites": [["Na", "8e", 0.1873, 0, 0], ["U", "4c", 0, 0.356, 0.25], ["B", "4c", 0, 0.802, 0.25], ["O", "4c", 0, 0.0074, 0.25], ["O", "8f", 0, 0.3075, 0.5826], ["O", "8g", 0.1924, 0.3424, 0.25]], "relaxed_in": "r²SCAN+U (U = 1 eV on uranium)", "starting_structure": "a calculated one from the Open Quantum Materials Database"}, "values": {"magnetic_order": "antiferromagnetic", "kind_of_order_is_decided_in_this_method": true, "net_moment_μB_per_formula_unit": 0.0, "site_moments_μB": {"U": [0.78, -0.78], "O3": [0.04, -0.04]}, "with_spin_orbit": {"sizes_of_spin_moments_μB": {"U": 0.72}}, "without_it_on_the_same_k_points": {"sizes_of_spin_moments_μB": {"U": 0.78}}, "list_of_orders": [{"order": "the ground state's order (spins opposed in all of the U–U pairs at 3.97 Å, all at 5.87 Å and none at 5.97 Å)", "energy_meV_per_magnetic_atom": -1.7}, {"order": "spins opposed in all of the U–U pairs at 3.97 Å, none at 5.87 Å and half at 5.97 Å", "energy_meV_per_magnetic_atom": -1.6}, {"order": "spins opposed in all of the U–U pairs at 3.97 Å, all at 5.87 Å and all at 5.97 Å", "energy_meV_per_magnetic_atom": -1.5}, {"order": "spins opposed in half of the U–U pairs at 3.97 Å, half at 5.87 Å and none at 5.97 Å", "energy_meV_per_magnetic_atom": -0.9}, {"order": "parallel spins", "energy_meV_per_magnetic_atom": 0}]}, "ground_state": {"method": "r²SCAN+U", "program": "dft", "energy_above_hull_meV_per_atom": 0}, "notes_on_the_results": {"notes": ["By their coarse meshes of k-points, the list's energies can be several meV off.", "Spins are opposed in all of the U–U pairs at 3.97 Å. The spins form alternating (001) layers, 3.5 Å apart.", "This is the lowest state found from ten collinear starts. The list's distances and energies, per U, are from rougher runs with fewer k-points, on the structure relaxed from parallel spins. With the full k-points, and relaxed only where that promised a gain, this state lies 1.7 meV per U below parallel spins. Relaxing this order promised next to no gain, so its structure is the one to which the parallel start relaxed. The list leaves out further states, from −0.8 up.", "The electrons with a U may settle in several states, and this is the lowest that a search found in this cell."]}}